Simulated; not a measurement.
{"formula": "Cu3SbSe4", "space_group": "I-42m", "property": "relaxed structure and ground state", "method": {"name": "rev-vdW-DF2", "program": "VASP 6.6.1", "in_general": "The crystal is relaxed with density functional theory in VASP, a plane-wave PAW code, using rev-vdW-DF2, a nonlocal van der Waals functional, with spin. DFT starts from a learned potential's guess (PET-MAD or PET-OMat) where that lies near the starting structure, and from the starting structure too where the guess goes far. A few collinear magnetic orders are tried wherever a moment survives, and the relaxation keeps the starting symmetry unless such an order lowers it. All this is at 0 K, for perfectly ordered crystals, without zero-point energy, spin–orbit coupling or a Hubbard U. VASP gives the energies, forces and stresses, and our own optimiser moves the atoms and the cell, with the stress corrected for the finite cutoff."}, "structure": {"cell": {"a": 5.699, "c": 11.341}, "sites": [["Cu", "2a", 0, 0, 0], ["Cu", "4d", 0, 0.5, 0.25], ["Sb", "2b", 0, 0, 0.5], ["Se", "8i", 0.2309, 0.2309, 0.1349]], "relaxed_in": "rev-vdW-DF2", "starting_structure": "a measured one from the Crystallography Open Database", "before_relaxation": {"space_group": "I-42m", "cell": {"a": 5.661, "c": 11.28}, "sites": [["Cu", "2a", 0, 0, 0], ["Cu", "4d", 0, 0.5, 0.25], ["Sb", "2b", 0, 0, 0.5], ["Se", "8i", 0.2421, 0.2421, 0.1313]]}}, "values": {"volume_Å3_per_atom": 23.02, "density_g_per_cm3": 5.66, "formation_energy_eV_per_atom": -0.156, "band_gap_eV": 0.0, "magnetic_order": "none"}, "measured": ["Measured at an unlisted temperature: a = 5.661 Å and c = 11.280 Å (Zeitschrift für Kristallographie 209, 685, 1994; COD 8104120). The relaxed volume is 1.9% larger. In the measured cell, the relaxed fractional coordinates put every atom within 0.10 Å of its measured place."], "notes_on_the_results": {"notes": ["Relaxed Cu₃SbSe₄: space group I-42m, 8 atoms in the primitive cell, 23.02 Å³ per atom, 5.66 g/cm³", "Neighbours: Cu1 has 4 Se at 2.41 Å [CuSe₄ tetrahedron, angles 101 to 114°]. Cu2 has 4 Se at 2.41 Å [CuSe₄ tetrahedron, angles 107 to 114°]. Sb has 4 Se at 2.65 Å [SbSe₄ tetrahedron]. Se has 3 Cu at 2.41 Å and 1 Sb at 2.65 Å.", "Formation energy: −0.156 eV per atom, from fcc Cu (space group Fm-3m), rhombohedral Sb (space group R-3m) and trigonal Se (space group P3_121).", "Magnetism: no moments. No lower state came from starting with parallel spins.", "Band gap (rev-vdW-DF2): none, so it is a metal. The density of states at the Fermi level, averaged over about 0.1 eV, is 0.36 per eV per atom."]}, "run_times": {"this_calculation": ["VASP, rev-vdW-DF2 single point, 4 runs (8 atoms): from 35 s (32 k-points, spin-polarised, light settings) to 94 s (245 k-points) on 16 vCPUs (AMD EPYC), summing to 3.8 min.", "The learned potential PET-OMat, finite-difference Hessian to precondition DFT's relaxation (8 atoms): 8 s on 4 vCPUs (Intel Xeon).", "VASP, rev-vdW-DF2 relaxation (8 atoms, 147 k-points, 3 steps): 1.7 min on 16 vCPUs (AMD EPYC).", "VASP, rev-vdW-DF2 single point with band energies (8 atoms, 245 k-points, bands at 70 k-points): 65 s on 16 vCPUs (AMD EPYC).", "Together these used 1.8 vCPU-hours."]}}